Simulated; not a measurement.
{"formula": "BaLaRh2N2", "space_group": "P-4m2", "property": "Bader charges", "method": {"name": "r²SCAN, with Bader's analysis of the density", "program": "our DFT code", "known_error": "In our tests on over 100 crystals, our DFT code's and VASP's mean charges of an element differed by 0.01 e in the median, and by about 0.3 e at most, in perchlorates, where our DFT code's match a calculation with all the electrons."}, "notes": ["A Bader charge is not an oxidation state: in a salt it's usually smaller, and in an alloy it also counts how the atoms share the space.", "Our own script averages the atoms' charges, and gives any maximum of the density on a bond between two like atoms of a non-metal or metalloid to those atoms.", "Electrons between the atoms, as in an electride, count as an atom's unless the density has a maximum there."], "values": {"mean_charges_e": {"Ba": 1.33, "La": 1.74, "Rh": -0.2, "N": -1.33}, "mean_basin_volumes_Å3": {"Ba": 25.1, "La": 19.9, "Rh": 23.3, "N": 12.3}}, "structure": {"cell": {"a": 3.822, "c": 7.938}, "sites": [["Ba", "1a", 0, 0, 0], ["La", "1d", 0, 0, 0.5], ["Rh", "2f", 0.5, 0.5, 0.277], ["N", "2g", 0, 0.5, 0.2744]], "relaxed_in": "r²SCAN", "starting_structure": "a calculated one from the Open Quantum Materials Database"}, "ground_state": {"method": "r²SCAN", "program": "our DFT code", "energy_above_hull_meV_per_atom": 0, "magnetic_order": "none"}, "run_times": {"this_property": ["Our DFT code, r²SCAN single point with Bader charges (6 atoms, 810 k-points): 23 s on 4 vCPUs (AMD EPYC)."]}}